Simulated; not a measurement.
{"formula": "EuAg2Zn3", "space_group": "P6/mmm", "property": "optical response and colour of a metal", "method": {"name": "r²SCAN", "program": "dft", "known_error": "In our tests on 21 metals, its reflectance near 633 nm missed the measured one by 4 percentage points in the median, but by 19 to 28 in copper, TiN and AuAl₂, and in an earlier test by 38 in VN."}, "notes": ["The spectrum is that of independent particles, without local fields or spin–orbit coupling. The free electrons' damping isn't calculated, but taken as 0.1 eV. The transitions between bands are smeared by 0.1 eV, and their lifetimes, which would smooth peaks and dips, are left out.", "A reflectance is a flat surface's at normal incidence, and the colour is that of its mirror reflection in daylight. They and ε are means over polarisations. The film is free-standing and has that mean ε, and the sunlight is AM1.5G. The sphere is far smaller than the wavelength, and a value for a range is a mean over photon energy.", "r²SCAN puts the filled d bands of Ag too high, so any transitions from them begin too low, in a true metal by some tenths of an eV. These are the figures of the magnetic order that is given, and can change much with that order. The plasma energy and colour can be far off if the moments are false. r²SCAN misplaces the f levels of Eu, so the transitions from or to them are unreliable.", "The lowest plasmon is taken as the first energy at which ε₁ rises through zero with an ε₂ under 2, or under 5 if that zero is sharp. The strongest peak of energy loss can lie far higher. Over 8 eV ε₁ often grazes zero, so the plasmon can be many eV wide, and another zero could have counted. Its energy hasn't been tested against measurement.", "The remaining notes are on the crystal's structure and ground state.", "r²SCAN puts Eu's filled 4f levels too high, which narrows the gap of a compound of divalent Eu or closes it, and its volume can be 5% too small.", "r²SCAN can choose the wrong magnetic order in a metal."], "caution": "The crystal's structure or ground state is in some doubt; see the notes after the results.", "values": {"unscreened_plasma_energy_of_free_electrons_eV": 5.74, "least_unscreened_plasma_energy_over_polarisations_eV": 5.42, "polarisation_of_plasmon_and_onset": "along c", "lowest_plasmon_eV": 9.55, "interband_onset_eV": null, "reflectance_percent": {"450 nm": 57, "550 nm": 66, "633 nm": 69, "650 nm": 70}, "permittivity_at_633_nm": {"ε1": -11, "ε2": 11}, "interband_ε2": {"0.5 eV": 97, "0.75 eV": 58, "1 eV": 31, "1.25 eV": 21, "1.5 eV": 15, "2 eV": 11, "3 eV": 7.1, "5 eV": 5.8}, "plasmonic_quality_−ε1/ε2_at_633_nm": 0.96, "colour_CIELAB": {"L*": 85, "a*": 0, "b*": 7, "C*": 7}, "sunlight_absorbed_by_an_opaque_piece_percent": 27, "daylight_through_a_10_nm_film_percent": 36, "width_of_hyperbolic_range_eV": 0.0, "absorption_of_a_small_sphere_in_water_um2_per_um3": {"400 to 700 nm": 26, "700 to 1350 nm": 3.6}, "mean_interband_ε2_from_800_to_2500_nm": 41}, "structure": {"cell": {"a": 5.44, "c": 4.442}, "sites": [["Eu", "1a", 0, 0, 0], ["Ag", "2c", "1/3", "2/3", 0], ["Zn", "3g", 0.5, 0, 0.5]], "relaxed_in": "r²SCAN", "starting_structure": "a calculated one from the Open Quantum Materials Database"}, "ground_state": {"method": "r²SCAN", "program": "dft", "energy_above_hull_meV_per_atom": 1, "magnetic_order": "ferromagnetic", "kind_of_order_is_decided_in_this_method": false}, "notes_on_the_results": {"notes": ["The free electrons' plasma energy is 5.74 eV (5.4 across c and 6.3 along c). The plasmon is given for light polarised along c, where the crystal conducts best. With the transitions between bands, the lowest plasmon lies at 9.55 eV, where that polarisation's ε₁ rises through zero and ε₂, with the free electrons' part, is 1.4.", "For light polarised along c, the ε₂ of the transitions between bands is already over 1 at 0.3 eV, the lowest energy that is looked at, so no onset is given. A clear window, in which it stays under 1 just above the plasmon, is looked for only where the plasmon lies under 5 eV.", "At 633 nm, depending on the polarisation, it reflects 67% across c and 73% along c, a contrast of 7 points by the unrounded values.", "The absorption of a small sphere of it in water has no strong, clear peak between 0.5 and 5 eV, but rises to 81 μm² per μm³ by 5 eV. The sphere's plasmon needs ε₁ near −3.5 and a small ε₂.", "The remaining notes are on the crystal's structure and ground state.", "The magnetic order is undecided, since the lowest states are too close to rank with confidence."]}, "run_times": {"this_property": ["r²SCAN single point with independent-particle optics (6 atoms, 1,200 k-points, 97 bands, k·p interpolation between the k-points, spin-polarised): 2.7 min on 4 vCPUs (Intel Xeon)."]}}